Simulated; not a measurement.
{"formula": "CrNi5Ir6", "space_group": "C2/m", "property": "relaxed structure and formation energy", "method": {"name": "r²SCAN", "program": "our DFT code", "known_error": "On magnetic metals in our tests, it missed measured formation enthalpies by 0.08 eV per atom and volumes by 2% on average. Its competing phases and elements may have used any of our builds. Put on one zero, their energies agreed within 0.13 meV per atom in nine of ten, but about one magnetic run in fifty ended in another state."}, "notes": ["A learned potential took the relaxation's first steps, and DFT finished it. No distortion of lower symmetry was looked for, except any that an order of spins or orbitals brings, so the crystal may be unstable against one.", "The values with spin–orbit coupling rest on a further run, with no atom moved and the spins started along c. All the others leave it out. In our tests on six compounds, our DFT code and VASP differed by 0.01 eV per atom on average in the coupling's effect on the formation energy.", "The hull is built from a list of measured and predicted phases of these elements, in the same method. Most of those were relaxed by a learned potential and then loosely by DFT, which in a few left the potential's cell as it was.", "In our tests the cohesive energies of 22 transition metals missed by 0.4 eV per atom on average, and a compound carries its elements' errors in proportion.", "The states at the Fermi level are averaged over about 0.1 eV.", "A label such as Ni1 counts that element's sites, in the structure's order.", "The formation energy is relative to antiferromagnetic bcc Cr, ferromagnetic fcc Ni and fcc Ir.", "Our list of phases has no other structure of this formula, so none was compared.", "r²SCAN puts the magnetic metals Cr, Fe and Co too low in energy beside many of their compounds, so one that has been made can seem unstable, most of all where that element is among its competing phases. In our tests, the formation energies of CoSb, Co₂P, Zr₂Co, HfCo₂, FeGe, FeSi and Cr₃Si lay about 0.1 to 0.2 eV per atom above measured ones, but those of Pt's alloys with Cr or Fe (CrPt₃, FePt, FePt₃ and Fe₃Pt) lay about as far below.", "r²SCAN can give a metal moments that are too large, or that the real one lacks, and can choose the wrong order."], "caution": "Some of these results are doubtful; see the notes after them.", "structure": {"cell": {"a": 12.795, "b": 5.326, "c": 4.441, "beta": 93.02}, "sites": [["Cr", "2a", 0, 0, 0], ["Ni", "2b", 0, 0.5, 0], ["Ni", "4i", 0.1629, 0, 0.6687], ["Ni", "4i", 0.3338, 0, 0.3326], ["Ir", "4h", 0, 0.2521, 0.5], ["Ir", "8j", 0.1673, 0.2507, 0.1675]], "relaxed_in": "r²SCAN", "before_relaxation": {"source": "a calculated one from the Alexandria database", "space_group": "C2/m", "cell": {"a": 12.886, "b": 5.342, "c": 4.482, "beta": 92.79}, "sites": [["Cr", "2a", 0, 0, 0], ["Ni", "2b", 0, 0.5, 0], ["Ni", "4i", 0.1628, 0, 0.6685], ["Ni", "4i", 0.3325, 0, 0.3354], ["Ir", "4h", 0, 0.2513, 0.5], ["Ir", "8j", 0.1658, 0.2501, 0.1634]]}}, "values": {"formation_energy_eV_per_atom": -0.002, "energy_above_hull_meV_per_atom": 92, "cohesive_energy_eV_per_atom": 5.79, "band_gap_eV": 0.0, "states_at_fermi_level_per_eV_per_atom": 1.02, "unenhanced_sommerfeld_coefficient_mJ_per_K2_per_mol_of_atoms": 2.41, "density_g_per_cm3": 16.47, "volume_Å3_per_atom": 12.59, "magnetic_order": "ferrimagnetic", "kind_of_order_is_decided_in_this_method": false, "net_moment_μB_per_formula_unit": 0.56, "formation_energy_with_spin_orbit_eV_per_atom": -0.015, "band_gap_with_spin_orbit_eV": 0.0, "states_at_fermi_level_with_spin_orbit_per_eV_per_atom": 1.07, "dimensions_of_bonding": 3, "is_polar": false, "nearest_neighbours_Å": {"Ni–Ir": 2.56, "Cr–Ir": 2.59}, "neighbours": {"Cr": "8 Ir (4 at 2.59 and 4 at 2.60 Å) and 4 Ni (2 at 2.61 and 2 at 2.66 Å) [cuboctahedron]", "Ni1": "8 Ir (4 at 2.58 and 4 at 2.59 Å), 2 Ni at 2.65 Å and 2 Cr at 2.66 Å [cuboctahedron]", "Ni2": "8 Ir at 2.56 to 2.62 Å, 1 Cr at 2.61 Å and 3 Ni (2 at 2.66 and 1 at 2.71 Å) [cuboctahedron]", "Ni3": "8 Ir (2 at 2.58 and 6 at 2.59 Å) and 4 Ni (1 at 2.65, 2 at 2.66 and 1 at 2.71 Å) [cuboctahedron]", "Ir1": "6 Ni (2 at 2.56 and 4 at 2.58 Å), 2 Cr at 2.59 Å and 4 Ir (1 at 2.64, 2 at 2.66 and 1 at 2.68 Å) [cuboctahedron]", "Ir2": "7 Ni at 2.58 to 2.62 Å, 1 Cr at 2.60 Å and 4 Ir (1 at 2.65, 2 at 2.66 and 1 at 2.67 Å) [cuboctahedron]"}, "lowest_mixture_of_other_formulas": [{"formula": "NiIr", "space_group": "I4_1/amd", "share_of_atoms": 0.5, "formation_energy_eV_per_atom": -0.021, "structure_is_from": "Alexandria"}, {"formula": "CrIr3", "space_group": "Pm-3m", "share_of_atoms": 0.333, "formation_energy_eV_per_atom": -0.249, "structure_is_from": "the Materials Project"}, {"formula": "Ni", "share_of_atoms": 0.167}], "energy_above_that_mixture_meV_per_atom": 92}, "notes_on_the_results": {"notes": ["The magnetic order is undecided, since the lowest states are too close to rank with confidence."]}, "run_times": {"relaxation_and_ground_state": ["The learned potential PET-OMat, first guess at the structure, which DFT may not use (12 atoms): 13 s on 4 vCPUs (AMD EPYC).", "Our DFT code, r²SCAN single point (12 atoms, 60 k-points, spin-polarised): 3.1 min on 4 vCPUs (AMD EPYC).", "Our DFT code, r²SCAN single point, 2 runs (24 atoms, 128 k-points, spin-polarised, light settings): 60 s to 2.2 min each on 16 vCPUs.", "Our DFT code, r²SCAN relaxation, 3 runs (spin-polarised): from 34 s (12 atoms, 240 k-points, 4 steps) to 68 s (24 atoms, 120 k-points, 5 steps) on 16 vCPUs (Intel Xeon), summing to 2.3 min.", "Our DFT code, r²SCAN single point (12 atoms, 216 k-points, light settings): 14 s on 4 vCPUs (AMD EPYC).", "Our DFT code, r²SCAN single point, 11 runs (spin-polarised): from 8 s (12 atoms, 240 k-points, light settings) to 61 s (24 atoms, 288 k-points) on 16 vCPUs, summing to 5.5 min.", "Our DFT code, r²SCAN single point with band energies (12 atoms, 576 k-points, bands at 399 k-points, spin-polarised): 63 s on 16 vCPUs (Intel Xeon).", "Our DFT code, r²SCAN single point with density of states (12 atoms, 135 k-points, 1,080-point k-mesh for the density of states, spin-polarised): 43 s on 16 vCPUs (Intel Xeon).", "Our DFT code, r²SCAN+SOC single point with density of states (12 atoms, 135 k-points, 1,080-point k-mesh for the density of states): 66 s on 16 vCPUs (AMD EPYC).", "Together these used 3.9 vCPU-hours."]}}